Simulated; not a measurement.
{"formula": "MnSbSe3", "space_group": "Pnma", "property": "electric field gradients and quadrupole couplings", "method": {"name": "r²SCAN+rVV10", "program": "dft", "known_error": "In our tests on 74 crystals, none a known magnet or with a U, 83 quadrupole couplings lay typically 10% from the measured ones, but small ones can be far off, and in four salts with nearly degenerate d orbitals Fe's Mössbauer splittings were mostly 1.6 to 3 times too large."}, "notes": ["The gradients are for atoms at rest. Vzz is the tensor's principal value of largest size. A coupling is the size of eQVzz/h, for the isotope's tabulated quadrupole moment Q (Stone, IAEA, INDC(NDS)-0833, 2021). A site's number counts its element's sites in the structure's order.", "Spin–orbit coupling is left out, which can move the gradients at and beside Sb. In our tests it moved some heavy elements' by next to nothing, and Bi's in Bi₂Se₃ by over half.", "The gradients are those of the magnetic state, whose order, uneven filling of the orbitals or slight distortion can give a site a gradient or an asymmetry that the structure's symmetry forbids. Where it makes a site's atoms differ, the largest is given. An NQR line leaves out the hyperfine field of that order, which would split it.", "The remaining notes are on the crystal's structure and ground state.", "Without a U, r²SCAN+rVV10 can turn an insulating sulfide or selenide with moments into a metal, as r²SCAN did GaV₄S₈ in our tests, though most such metals had no gap in HSE06 either.", "r²SCAN+rVV10 can give a metal moments that are too large, or that the real one lacks, and can choose the wrong order."], "caution": "Some of these results are doubtful; see the notes after them.", "values": {"sites": {"Mn": {"Vzz_1e21_V_per_m2": 1.04, "asymmetry": 0.75, "isotope": "55Mn", "quadrupole_coupling_size_MHz": 8.27, "highest_NQR_line_MHz": 2.28}, "Sb": {"Vzz_1e21_V_per_m2": -14.8, "asymmetry": 0.2, "Vzz_axis": "at 34° to its shortest bond (to Se)", "isotope": "121Sb", "quadrupole_coupling_size_MHz": 194, "highest_NQR_line_MHz": 57.8}, "Se1": {"Vzz_1e21_V_per_m2": 13.5, "asymmetry": 0.36}, "Se2": {"Vzz_1e21_V_per_m2": -16.3, "asymmetry": 0.05}, "Se3": {"Vzz_1e21_V_per_m2": -7.51, "asymmetry": 0.1}}}, "structure": {"cell": {"a": 9.277, "b": 3.869, "c": 13.277}, "sites": [["Mn", "4c", 0.1527, 0.25, 0.0433], ["Sb", "4c", 0.0258, 0.25, 0.6497], ["Se", "4c", 0.1684, 0.25, 0.4759], ["Se", "4c", 0.2897, 0.25, 0.209], ["Se", "4c", 0.5007, 0.25, 0.6111]], "relaxed_in": "r²SCAN+rVV10", "starting_structure": "a calculated one from the Alexandria database"}, "ground_state": {"method": "r²SCAN+rVV10", "program": "dft", "energy_above_hull_meV_per_atom": 9, "magnetic_order": "ferromagnetic"}, "notes_on_the_results": {"notes": ["By Löwdin's projections, Sb's p orbital along the axis of Vzz holds 0.92 electrons, and the two across it 0.80 each on average. These counts move charge from anions to cations, so they compare only between sites with like neighbours, and to about 0.03 electron. In our tests an imbalance of under 0.2 electron followed the gradient poorly.", "At Mn, Se1, Se2 and Se3, a coarser mesh of k-points may change the gradient by up to a quarter, or by 0.04 × 10²¹ V/m² where it is small."]}, "run_times": {"this_property": ["r²SCAN+rVV10 single point with electric field gradients, 2 runs (20 atoms, spin-polarised): 2.6 min (192 k-points) and 3.0 min (432 k-points) on 16 vCPUs (AMD EPYC).", "r²SCAN+rVV10 single point (20 atoms, 192 k-points, spin-polarised): 2.1 min on 16 vCPUs (AMD EPYC).", "Together these used 2.0 vCPU-hours."]}}